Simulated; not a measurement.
{"formula": "Sr3NiGa10", "space_group": "Pmmm", "property": "Bader charges", "method": {"name": "r²SCAN, with Bader's analysis of the density", "program": "our DFT code", "known_error": "In our tests on over 100 crystals, our DFT code's and VASP's mean charges of an element differed by 0.01 e in the median, and by about 0.3 e at most, in perchlorates, where our DFT code's match a calculation with all the electrons."}, "notes": ["Sites are numbered by element in the order of the structure's list, and are given only where an element's atoms differ by 0.05 e or more.", "A Bader charge is not an oxidation state: in a salt it's usually smaller, and in an alloy it also counts how the atoms share the space.", "Our own script averages the atoms' charges, and gives any maximum of the density on a bond between two like atoms of a non-metal or metalloid to those atoms.", "Electrons between the atoms, as in an electride, count as an atom's unless the density has a maximum there."], "structure": {"cell": {"a": 4.316, "b": 4.417, "c": 15.52}, "sites": [["Sr", "1a", 0, 0, 0], ["Sr", "2s", 0.5, 0, 0.2515], ["Ni", "1d", 0.5, 0, 0.5], ["Ga", "2q", 0, 0, 0.4177], ["Ga", "2r", 0, 0.5, 0.1609], ["Ga", "2r", 0, 0.5, 0.322], ["Ga", "2t", 0.5, 0.5, 0.082], ["Ga", "2t", 0.5, 0.5, 0.4181]], "relaxed_in": "r²SCAN", "starting_structure": "a calculated one, made by putting other elements into a structure from the Materials Project or the Crystallography Open Database and relaxing it with the learned potential PET-OMat"}, "values": {"mean_charges_e": {"Sr": 1.35, "Ni": -0.53, "Ga": -0.35}, "charges_of_unlike_sites_e": {"Ga1": 0.02, "Ga2": -0.64, "Ga3": -0.51, "Ga4": -0.65, "Ga5": 0.01}, "mean_basin_volumes_Å3": {"Sr": 19.4, "Ni": 15.3, "Ga": 22.2}}, "ground_state": {"method": "r²SCAN", "program": "our DFT code", "energy_above_hull_meV_per_atom": 34, "magnetic_order": "none"}, "run_times": {"this_property": ["Our DFT code, r²SCAN single point with Bader charges (14 atoms, 288 k-points): 28 s on 16 vCPUs (Intel Xeon)."]}}